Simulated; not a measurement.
{"formula": "Pd3Zn2Al", "space_group": "Cmmm", "property": "electric field gradients and quadrupole couplings", "method": {"name": "r²SCAN", "program": "our DFT code", "known_error": "In our tests on 74 crystals, 83 quadrupole couplings of various elements lay typically 10% from the measured ones, and within 25% four times in five, though small ones can be far off."}, "notes": ["The gradients are for atoms at rest. Vzz is the tensor's principal value of largest size. A coupling is the size of eQVzz/h, for the isotope's tabulated quadrupole moment Q (Stone, IAEA, INDC(NDS)-0833, 2021). A site's number counts its element's sites in the structure's order."], "caution": "Some of these results are doubtful; see the notes after them.", "values": {"sites": {"Pd1": {"Vzz_1e21_V_per_m2": -0.94, "asymmetry": 0.38, "isotope": "105Pd", "quadrupole_coupling_size_MHz": 15.0, "highest_NQR_line_MHz": 4.37}, "Pd2": {"Vzz_1e21_V_per_m2": 1.16, "asymmetry": 0.96, "isotope": "105Pd", "quadrupole_coupling_size_MHz": 18.5, "highest_NQR_line_MHz": 4.93}, "Zn1": {"Vzz_1e21_V_per_m2": 0.88, "asymmetry": 0.05, "isotope": "67Zn", "quadrupole_coupling_size_MHz": 2.59, "highest_NQR_line_MHz": 0.777}, "Zn2": {"Vzz_1e21_V_per_m2": 0.07, "asymmetry": 0.79, "isotope": "67Zn", "quadrupole_coupling_size_MHz": 0.203, "highest_NQR_line_MHz": 0.055}, "Zn3": {"Vzz_1e21_V_per_m2": 0.58, "asymmetry": 0.73, "isotope": "67Zn", "quadrupole_coupling_size_MHz": 1.7, "highest_NQR_line_MHz": 0.471}, "Al": {"Vzz_1e21_V_per_m2": -0.03}}}, "structure": {"cell": {"a": 4.26, "b": 12.792, "c": 6.172}, "sites": [["Pd", "4k", 0, 0, 0.2522], ["Pd", "8n", 0, 0.3314, 0.2562], ["Zn", "2b", 0.5, 0, 0], ["Zn", "2c", 0.5, 0, 0.5], ["Zn", "4i", 0, 0.1666, 0], ["Al", "4j", 0, 0.1648, 0.5]], "relaxed_in": "r²SCAN", "starting_structure": "a calculated one from the Alexandria database"}, "ground_state": {"method": "r²SCAN", "program": "our DFT code", "energy_above_hull_meV_per_atom": 8, "magnetic_order": "none"}, "notes_on_the_results": {"notes": ["At Al, a coarser mesh of k-points changes the gradient by 42%.", "By Löwdin's projections, Al's p orbital along the axis of Vzz holds 0.90 electrons, and the two across it 0.83 each on average. These counts move charge from anions to cations, so they compare only between sites with like neighbours, and to about 0.03 electron. In our tests an imbalance of under 0.2 electron followed the gradient poorly.", "The gradient at Pd1 and Pd2 is what is left of large parts that cancel. In our repeats of gradients over 0.3 × 10²¹ V/m² that passed our other checks, our DFT code's and VASP's sizes differed by over a quarter at 3 of 36 sites of Pd and 12 of 55 of Pt.", "At Pd1, Pd2, Zn1, Zn2 and Zn3, a coarser mesh of k-points may change the gradient by up to a quarter, or by 0.04 × 10²¹ V/m² where it is small.", "At Al the asymmetry comes out as 0.33, with Vzz along c, and 27Al's coupling and highest NQR line as 0.109 and 0.032 MHz. Only Vzz is given as a value, and it shows only that the gradient is near zero, since in a metal so small a one may be mostly the k-mesh's noise.", "Where the asymmetry is near 1, Vzz's sign and axis say little."]}, "run_times": {"this_property": ["Our DFT code, r²SCAN single point with electric field gradients (12 atoms, 1,050 k-points): 24 s on 16 vCPUs (Intel Xeon).", "Our DFT code, r²SCAN single point with electric field gradients (12 atoms, 540 k-points): 35 s on 4 vCPUs (Intel Xeon).", "Our DFT code, r²SCAN single point (12 atoms, 540 k-points): 64 s on 4 vCPUs (Intel Xeon).", "Together these used 13 vCPU-minutes."]}}